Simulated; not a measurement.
{"formula": "BaReN3", "space_group": "C2/c", "property": "band gap", "method": {"name": "HSE06, without phonons or spin–orbit coupling, but for the values that name the coupling", "program": "dft", "known_error": "In our tests on 150 semiconductors to which it gave 1 to 4 eV, HSE06 missed the measured gap by 0.3 eV on average, and was up to about 1 eV too narrow in ionic ones."}, "notes": ["HSE06's band edges were sought on its k-mesh, at points where the ground state's bands lie at or near their edges, and where its own levels pointed to a narrower gap. So a place that symmetry doesn't fix is usually taken from those bands, and is only rough.", "The change that spin–orbit coupling makes to the gap is from HSE06 made self-consistent with it.", "Coordinates of k are in the reciprocal axes of the conventional cell."], "values": {"band_gap_eV": 2.79, "gap_type": "indirect", "valence_top_at": "zone-boundary point k = (0, 1, 0)", "conduction_bottom_at": "Γ", "least_direct_gap_eV": 2.92, "least_direct_gap_at": "near k = (0.66, 0.01, −0.09)", "band_gap_with_spin_orbit_eV": 2.74, "least_direct_gap_with_spin_orbit_eV": 2.87}, "structure": {"cell": {"a": 11.133, "b": 11.326, "c": 6.121, "beta": 102.34}, "sites": [["Ba", "4e", 0, 0.0996, 0.25], ["Ba", "4e", 0, 0.6732, 0.25], ["Re", "8f", 0.2127, 0.4172, 0.261], ["N", "8f", 0.128, 0.1071, 0.6798], ["N", "8f", 0.1381, 0.2849, 0.1819], ["N", "8f", 0.1615, 0.4805, 0.5149]], "relaxed_in": "r²SCAN", "starting_structure": "a calculated one from the Materials Project"}, "ground_state": {"method": "r²SCAN", "program": "dft", "energy_above_hull_meV_per_atom": 20, "band_gap_eV": 2.09, "band_gap_with_spin_orbit_eV": 2.04, "magnetic_order": "none"}, "notes_on_the_results": {"notes": ["The remaining notes are on the crystal's structure and ground state.", "The crystal lies 20 meV per atom above another structure of this formula, one from our own calculations in space group Pbcm."]}, "run_times": {"this_property": ["HSE06 single point with band energies, 2 runs (20 atoms): 15 s (12 k-points, bands at 1 k-point) and 31 s (30 k-points, bands at 5 k-points) on 16 vCPUs (Intel Xeon).", "HSE06+SOC single point with band energies (20 atoms, 12 k-points, bands at 1 k-point): 56 s on 32 vCPUs (AMD EPYC).", "Together these used 42 vCPU-minutes."]}}